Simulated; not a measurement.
{"formula": "Ca2AlRuO6", "space_group": "P4/mmm", "property": "band gap", "method": {"name": "HSE06, without phonons or spin–orbit coupling", "program": "dft", "known_error": "In our one test on a magnet of a 4d or 5d metal HSE06's gap was about 2 eV wider than the measured one, and in 44 magnetic insulators of 3d metals it missed by 0.7 eV on average."}, "notes": ["Whether the gap is direct is judged in the zone of the magnetic cell, which is twice as large as the crystal's primitive cell and folds its bands.", "The remaining notes are on the crystal's structure and ground state.", "r²SCAN can choose the wrong magnetic order, or give one to a crystal that really has none."], "caution": "The crystal's structure or ground state is in some doubt; see the notes after the results.", "values": {"band_gap_eV": 2.3, "gap_type": "direct", "least_direct_gap_eV": 2.3}, "structure": {"cell": {"a": 5.359, "c": 3.788}, "sites": [["Ca", "2e", 0, 0.5, 0.5], ["Al", "1a", 0, 0, 0], ["Ru", "1c", 0.5, 0.5, 0], ["O", "1b", 0, 0, 0.5], ["O", "1d", 0.5, 0.5, 0.5], ["O", "4j", 0.2479, 0.2479, 0]], "relaxed_in": "r²SCAN", "starting_structure": "a calculated one from the Alexandria database"}, "ground_state": {"method": "r²SCAN", "program": "dft", "energy_above_hull_meV_per_atom": 60, "band_gap_eV": 1.14, "magnetic_order": "antiferromagnetic"}, "notes_on_the_results": {"notes": ["The remaining notes are on the crystal's structure and ground state.", "The ground state leaves out spin–orbit coupling, which is strong on Ru, and can change or remove the moments, and with them the order and any gap."]}, "run_times": {"this_property": ["HSE06 single point (20 atoms, 32 k-points, spin-polarised): 16 s on 16 vCPUs (AMD EPYC)."]}}